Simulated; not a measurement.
{"fragment": "Ni(CH2CHCH2)(CH2CHCH)", "formula": "NiC6H9", "face": "Ni₂Al₃(10-11)", "about": "Part of a network of reactions for the thermal atomic layer deposition of Ni2Al3 on itself. The slab was cut from the crystal at rev-vdW-DF2's lattice (a = 4.023, c = 4.895 Å), and is 8.5 Å thick, with its lowest 56% of atoms held and Al outermost. In rev-vdW-DF2 it had the lowest surface energy of 27 endings of 9 low-index faces that aren't polar, each in its smallest cell, at chemical potentials midway between those of the film's equilibria with its two neighbouring solids. In rev-vdW-DF2's tests of this slab with Cl, CO and an adatom, a finer k-mesh than the energies' moved an energy of adsorption by up to 0.01 eV (0.9%), a wider cell (where the site was the same) by 0.01 eV (0.9%), and more held layers by 0.04 eV (2.9%), where the percentages are of those energies' mean size.", "method": "Plane-wave PAW DFT. rev-vdW-DF2 made the structures and vibrations, from starts that learned potentials proposed, and r²SCAN+rVV10, optB88-vdW and RPBE are single points on those structures. optB88-vdW is close kin to rev-vdW-DF2, so their agreement shows little, and RPBE has no dispersion, so it binds large fragments too weakly. A star marks what is adsorbed. Each fragment is alone in its cell on a clean face, where a film that grows is crowded and rough. Energies are electronic, with no zero-point energy unless they say so. The slab is Al60Ni30, with its lowest 50 atoms held, in a cell of 1.21 nm² by 25 Å, with a dipole correction. Its k-mesh is 2×2 shifted for structures and 3×3 for energies, which are extrapolated from a Gaussian smearing of 0.2 eV. Each energy had a search for lower electronic states. rev-vdW-DF2's also tested for a magnet, and the other methods have spin only where it found one. Free molecules and solids were relaxed in rev-vdW-DF2 too, in cells and meshes of their own, and each method has one cutoff for them and the slab. Atoms count as bonded within 1.22 times the sum of their covalent radii plus 0.1 Å, and hollows of different stacking aren't told apart. Wavenumbers are with the slab held still, so by the reduced mass the stretch of a bond to one of its atoms is too low, by up to about half where that atom is much the lighter.", "search": "The learned potential PET-MAD relaxed 112 starts, which were made by docking it at random sites. It then tried 96 changes to the lowest. Another learned potential relaxed 144 more starts. DFT relaxed 6 of the proposed structures. Its state came from none of those searches' starts, but from a second search or a saddle's descent.", "known_errors": ["Against 9 binding energies of H, O and small molecules on Ru, Rh and Ir, derived from measurements, the mean absolute error was 0.33 eV (29% of the mean size) in rev-vdW-DF2, 0.49 (43%) in r²SCAN+rVV10, 0.33 (29%) in optB88-vdW and 0.29 (25%) in RPBE. In rev-vdW-DF2, all of them were too strong. RPBE's error is mostly that of NH₃ and two alkanes, which it binds too weakly or not at all. In rev-vdW-DF2, 7 differences between them of over 0.2 eV (0.61 on average) were 25% off, and 100% had the right sign. So rev-vdW-DF2 missed our pass mark (0.2 eV and 25%, with differences under 50% off and 85% right in sign). Trends between faces are barely tested. No measured case had a halogen, a precursor or a large ligand, or was on Mo or a compound.", "In all 26 whole reactions that were checked against tabulated enthalpies (of metal halides, carbonyls and RuO₄), all four methods put the way from the gaseous precursor to the film too far uphill, by a mean 1.6 to 1.9 eV a molecule (47% to 57% of the mean size). Their spread doesn't show this error, and how it's shared among the steps is unknown.", "A random 75 early fragments were searched again, about three times as hard and from another seed. In rev-vdW-DF2 that found a state over 0.1 eV lower (3% of a mean formation energy) in 6 of them, by at most 0.8 eV. The larger ones among them had had about 50 to 65 starts on PET-MAD, where later ones have 112."], "first_starts_that_became_something_else_on_PET-MAD": {"Ni(CH2CHCH2)* + CH2CHCH*": 10, "Ni(CH2CHCH2CHCHCH2)*": 1}, "formation_energy_eV": {"reaction": "Ni(solid) + 6 CH4(g) → Ni(CH2CHCH2)(CH2CHCH)* + 7.5 H2(g)", "rev-vdW-DF2": 3.71, "r²SCAN+rVV10": 4.29, "optB88-vdW": 3.56, "RPBE": 5.3, "range": "1.74 eV, 41% of their mean size (0.73 eV without RPBE)", "signs": "agree"}, "in_rev-vdW-DF2": {"bonded": "Ni to 4 Al; C to 1 Al (×4)", "bonds_to_the_slab_Å": {"Ni1–Al(s)": [2.36, 2.41, 2.44, 2.58], "C2–Al(s)": [2.06], "C5–Al(s)": [2.45], "C10–Al(s)": [2.13], "C14–Al(s)": [2.08]}, "own_bonds_Å": {"Ni1–C5": 2.16, "C2–C5": 1.53, "Ni1–C7": 1.98, "C5–C7": 1.43, "Ni1–C10": 1.98, "C10–C12": 1.38, "C12–C14": 1.47}, "bader_charge_e": -3.23, "bader_charges_e": {"Ni1": -0.98, "C2": -0.61, "C5": -0.26, "C7": -0.14, "C10": -0.62, "C12": -0.06, "C14": -0.57}, "work_function_eV": {"clean": 3.87, "with_it": 3.84}, "largest_move_of_a_slab_atom_Å": 0.6, "poses_and_their_eV_above_it_on_the_structures_mesh": [["Ni to 4 Al; C to 1 Al (×4)", 0.0], ["Ni to 4 Al; C to 1 Al (×3)", 0.31], ["Ni to 4 Al; C to 1 Al (×2)", 0.32], ["Ni to 4 Al; C to 1 Al (×3); C to 2 Al", 0.38], ["Ni to 4 Al; C to 1 Al (×3)", 0.4]], "structure_Å": "Ni1 0.00 0.00 1.56; C2 -0.13 -3.25 2.19; H3 0.95 -3.23 2.42; H4 -0.59 -3.91 2.94; C5 -0.70 -1.85 2.42; H6 -1.81 -1.84 2.45; C7 -0.08 -0.91 3.31; H8 -0.70 -0.27 3.94; H9 0.90 -1.14 3.71; C10 0.70 1.71 2.28; H11 -0.17 2.28 2.64; C12 1.90 2.32 2.59; H13 1.83 3.30 3.09; C14 3.27 1.91 2.27; H15 3.40 0.81 2.28; H16 4.00 2.38 2.94; Al(s) 1.55 -0.83 -0.09; Al(s) -1.73 1.11 -0.02; Al(s) 0.85 1.81 0.16; Al(s) -1.05 -1.45 0.03; Al(s) -0.32 -4.16 0.35; Al(s) 3.70 2.46 0.32"}, "run_times": ["a search for a fragment's poses with the learned potential PET-MAD (106 atoms): 1,167 s on 16 vCPUs (AMD EPYC).", "relaxations with a learned potential, and not DFT (106 atoms): 44 s on one shared H100.", "rev-vdW-DF2 relaxation of a slab, 7 runs (90 to 106 atoms): 31 to 355 s each on 16 vCPUs (AMD EPYC, Intel Xeon).", "rev-vdW-DF2 single point on a slab, with a search for lower electronic states, 3 runs (90 to 106 atoms): 43 to 650 s each on 16 vCPUs (Intel Xeon).", "r²SCAN+rVV10 single point on a slab, with a search for lower electronic states, 2 runs (90 to 106 atoms): 109 to 135 s each on 16 vCPUs (AMD EPYC).", "optB88-vdW single point on a slab, with a search for lower electronic states, 2 runs (90 to 106 atoms): 32 to 52 s each on 16 vCPUs (AMD EPYC).", "RPBE single point on a slab, with a search for lower electronic states, 2 runs (90 to 106 atoms): 29 to 42 s each on 16 vCPUs (AMD EPYC).", "rev-vdW-DF2 force constants of an adsorbate by finite differences in the DFT code, 3 runs (106 atoms): 358 to 606 s each on 16 vCPUs (AMD EPYC, Intel Xeon)."]}